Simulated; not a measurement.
{"formula": "BaGeSi3O9", "space_group": "P-6c2", "property": "phonon spectrum", "method": {"name": "harmonic phonons by finite displacements in r²SCAN", "program": "The DFT code for the forces and phonopy 4.13 for the interpolation, with our own scripts for the force constants and sums", "known_error": "In our tests of r²SCAN on insulators without moments, the highest optical frequency at Γ, without any longitudinal shift, was typically 1.3% from the measured one (91 crystals) and the entropy at 298 K 1.2% (62), with nine in ten within about 6 and 4%, but one soft polar mode was 30% too low."}, "notes": ["The force constants are from frozen waves at 4 distinct wavevectors, on a superlattice that is at least 13 Å across.", "The LO–TO splitting is from Born charges and ε∞ found by perturbation theory with r²SCAN.", "The sums over the modes are given whether or not the crystal survives to each temperature, and leave out anharmonicity and thermal expansion.", "An instability between the calculated wavevectors could be missed, as could a weak one to a uniform strain.", "The Debye temperature is that of a Debye spectrum with the same mean frequency, and can lie far from the usual one, which rests on the sound waves.", "The dispersion's lines are in the reciprocal axes of the conventional cell, and run from Γ up to the wave that doubles the primitive cell. A point with * is interpolated, which is least sure for the lowest branches, and can make a real mode imaginary. At ζ = 0 the longitudinal modes have their shift for that direction.", "The remaining notes are on the crystal's structure and ground state.", "The gap in r²SCAN is typically 20 to 30% too narrow, by our tests."], "values": {"has_imaginary_modes": false, "highest_frequency_cm-1": 1150, "optical_frequencies_at_gamma_cm-1": [70, 78, 81, 81, 109, 109, 117, 117, 161, 164, 164, 170, 170, 208, 211, 218, 218, 234, 234, 252, 252, 257, 257, 281, 294, 294, 305, 307, 309, 332, 361, 364, 364, 400, 400, 406, 406, 411, 411, 416, 429, 429, 443, 450, 450, 483, 483, 509, 509, 536, 550, 551, 551, 566, 569, 575, 601, 638, 644, 747, 747, 754, 754, 924, 924, 958, 958, 960, 966, 970, 970, 980, 1013, 1013, 1022, 1022, 1026, 1026, 1028, 1070, 1150], "frequencies_at_zone_boundary_cm-1": {"M": [33, 66, 70, 74, 79, 90, 93, 104, 104, 110, 118, 149, 180, 182, 186, 196, 204, 207, 208, 210, 228, 231, 242, 251, 262, 270, 271, 285, 285, 288, 292, 305, 306, 312, 371, 388, 399, 404, 408, 412, 416, 419, 435, 442, 444, 454, 484, 492, 509, 510, 518, 519, 523, 530, 555, 557, 557, 561, 563, 595, 632, 635, 736, 740, 756, 780, 928, 942, 945, 958, 960, 962, 966, 978, 1005, 1014, 1022, 1028, 1037, 1042, 1043, 1045, 1096, 1121], "L": [61, 61, 71, 71, 92, 92, 116, 116, 138, 138, 152, 152, 165, 165, 172, 172, 183, 183, 216, 216, 223, 223, 239, 239, 253, 253, 276, 276, 282, 282, 327, 327, 339, 339, 361, 361, 397, 397, 400, 400, 427, 427, 435, 435, 447, 447, 494, 494, 497, 497, 519, 519, 537, 537, 555, 555, 561, 561, 574, 574, 635, 635, 739, 739, 766, 766, 932, 932, 947, 947, 960, 960, 987, 987, 1001, 1001, 1025, 1025, 1042, 1042, 1046, 1046, 1108, 1108], "A": [65, 65, 65, 65, 75, 75, 120, 120, 120, 120, 151, 151, 165, 165, 165, 165, 182, 182, 223, 223, 223, 223, 247, 247, 247, 247, 275, 275, 335, 335, 335, 335, 345, 345, 369, 369, 397, 397, 397, 397, 425, 425, 425, 425, 430, 430, 464, 464, 464, 464, 535, 535, 535, 535, 543, 543, 567, 567, 591, 591, 641, 641, 751, 751, 751, 751, 934, 934, 934, 934, 963, 963, 998, 998, 998, 998, 1024, 1024, 1024, 1024, 1045, 1045, 1138, 1138]}, "dispersion_cm-1": {"(ζ, 0, 0)": {"ζ = 0": [0, 0, 0, 70, 78, 81, 81, 109, 109, 117, 137, 161, 164, 165, 170, 170, 208, 211, 218, 218, 234, 234, 252, 255, 257, 257, 281, 294, 296, 305, 307, 309, 332, 361, 364, 369, 400, 403, 406, 406, 411, 415, 424, 429, 429, 443, 450, 479, 483, 508, 509, 509, 536, 550, 551, 551, 566, 569, 575, 601, 638, 644, 747, 750, 754, 788, 924, 938, 958, 958, 960, 966, 970, 980, 993, 1013, 1013, 1022, 1022, 1026, 1028, 1070, 1096, 1150], "ζ = 1/4*": [46, 57, 61, 76, 77, 78, 93, 109, 112, 119, 133, 141, 155, 171, 173, 174, 202, 204, 207, 220, 239, 246, 251, 256, 262, 269, 276, 277, 294, 295, 297, 308, 314, 327, 371, 385, 400, 404, 408, 410, 417, 423, 436, 436, 437, 441, 465, 477, 489, 514, 515, 516, 536, 541, 552, 552, 561, 565, 571, 599, 634, 636, 745, 746, 752, 783, 927, 941, 950, 958, 959, 964, 967, 979, 1000, 1013, 1017, 1027, 1027, 1028, 1039, 1062, 1096, 1135], "ζ = 1/2": [33, 66, 70, 74, 79, 90, 93, 104, 104, 110, 118, 149, 180, 182, 186, 196, 204, 207, 208, 210, 228, 231, 242, 251, 262, 270, 271, 285, 285, 288, 292, 305, 306, 312, 371, 388, 399, 404, 408, 412, 416, 419, 435, 442, 444, 454, 484, 492, 509, 510, 518, 519, 523, 530, 555, 557, 557, 561, 563, 595, 632, 635, 736, 740, 756, 780, 928, 942, 945, 958, 960, 962, 966, 978, 1005, 1014, 1022, 1028, 1037, 1042, 1043, 1045, 1096, 1121]}, "(ζ, ζ, 0)": {"ζ = 0": [0, 0, 0, 70, 78, 81, 81, 109, 109, 117, 137, 161, 164, 165, 170, 170, 208, 211, 218, 218, 234, 234, 252, 255, 257, 257, 281, 294, 296, 305, 307, 309, 332, 361, 364, 369, 400, 403, 406, 406, 411, 415, 424, 429, 429, 443, 450, 479, 483, 508, 509, 509, 536, 550, 551, 551, 566, 569, 575, 601, 638, 644, 747, 750, 754, 788, 924, 938, 958, 958, 960, 966, 970, 980, 993, 1013, 1013, 1022, 1022, 1026, 1028, 1070, 1096, 1150], "ζ = 1/3*": [32, 59, 75, 82, 88, 94, 96, 97, 99, 115, 123, 161, 168, 178, 179, 188, 200, 206, 211, 223, 229, 238, 242, 245, 257, 270, 278, 278, 280, 290, 291, 306, 306, 317, 351, 393, 398, 409, 412, 412, 413, 424, 439, 442, 458, 463, 474, 487, 506, 508, 511, 521, 522, 538, 547, 554, 559, 560, 575, 588, 627, 644, 736, 744, 752, 774, 922, 933, 957, 959, 960, 962, 965, 978, 1016, 1019, 1021, 1023, 1036, 1041, 1044, 1056, 1085, 1118], "ζ = 1/2": [33, 66, 70, 74, 79, 90, 93, 104, 104, 110, 118, 149, 180, 182, 186, 196, 204, 207, 208, 210, 228, 231, 242, 251, 262, 270, 271, 285, 285, 288, 292, 305, 306, 312, 371, 388, 399, 404, 408, 412, 416, 419, 435, 442, 444, 454, 484, 492, 509, 510, 518, 519, 523, 530, 555, 557, 557, 561, 563, 595, 632, 635, 736, 740, 756, 780, 928, 942, 945, 958, 960, 962, 966, 978, 1005, 1014, 1022, 1028, 1037, 1042, 1043, 1045, 1096, 1121]}, "(0, 0, ζ)": {"ζ = 0": [0, 0, 0, 78, 81, 81, 85, 109, 109, 117, 117, 161, 164, 164, 170, 170, 208, 211, 218, 218, 234, 234, 252, 252, 257, 257, 281, 294, 294, 305, 309, 332, 361, 364, 364, 387, 400, 400, 406, 406, 411, 411, 417, 429, 429, 443, 450, 450, 483, 483, 509, 509, 536, 550, 551, 551, 566, 569, 579, 601, 638, 644, 747, 747, 754, 754, 924, 924, 958, 958, 960, 966, 970, 970, 1013, 1013, 1022, 1022, 1026, 1026, 1028, 1070, 1118, 1150], "ζ = 1/4*": [35, 35, 61, 77, 78, 78, 97, 112, 112, 130, 130, 148, 148, 167, 174, 174, 194, 203, 221, 221, 236, 236, 243, 243, 252, 252, 279, 280, 309, 309, 335, 342, 356, 357, 357, 384, 397, 397, 400, 400, 418, 418, 421, 428, 428, 439, 454, 454, 476, 476, 519, 519, 538, 547, 547, 548, 566, 568, 583, 598, 639, 643, 748, 748, 753, 753, 926, 926, 946, 946, 961, 965, 983, 983, 1009, 1009, 1022, 1022, 1025, 1025, 1032, 1061, 1125, 1146], "ζ = 1/2": [65, 65, 65, 65, 75, 75, 120, 120, 120, 120, 151, 151, 165, 165, 165, 165, 182, 182, 223, 223, 223, 223, 247, 247, 247, 247, 275, 275, 335, 335, 335, 335, 345, 345, 369, 369, 397, 397, 397, 397, 425, 425, 425, 425, 430, 430, 464, 464, 464, 464, 535, 535, 535, 535, 543, 543, 567, 567, 591, 591, 641, 641, 751, 751, 751, 751, 934, 934, 934, 934, 963, 963, 998, 998, 998, 998, 1024, 1024, 1024, 1024, 1045, 1045, 1138, 1138]}}, "density_of_states": {"bin_width_cm-1": 100, "percent_of_modes": [8, 13, 15, 9, 14, 13, 2, 5, 0, 10, 10, 2]}, "mean_frequency_cm-1": 492, "mean_frequency_by_element_cm-1": {"Ba": 88, "Ge": 291, "Si": 599, "O": 524}, "debye_temperature_of_the_mean_frequency_K": 944, "widest_gap_cm-1": 134, "branch_groups": [{"branches": 60, "range_cm-1": [0, 601], "kinetic_energy_percent": {"O": 64, "Si": 16}}, {"branches": 2, "range_cm-1": [627, 644], "kinetic_energy_percent": {"Si": 52, "O": 45}}, {"branches": 4, "range_cm-1": [736, 788], "kinetic_energy_percent": {"Si": 58, "O": 42}}, {"branches": 16, "range_cm-1": [922, 1070], "kinetic_energy_percent": {"O": 73, "Si": 27}}, {"branches": 2, "range_cm-1": [1085, 1150], "kinetic_energy_percent": {"O": 67, "Si": 33}}], "zero_point_energy_meV_per_atom": 91.6, "vibrational_free_energy_meV_per_atom": {"50 K": 91, "100 K": 90, "200 K": 83, "298 K": 69, "600 K": -3, "1000 K": -149}, "vibrational_entropy_J_per_K_mol_atoms": {"50 K": 1.2, "100 K": 4.0, "200 K": 10.2, "298 K": 15.9, "600 K": 29.2, "1000 K": 40.8}, "isochoric_heat_capacity_J_per_K_mol_atoms": {"50 K": 2.4, "100 K": 6.1, "200 K": 12.1, "298 K": 16.1, "600 K": 21.6, "1000 K": 23.6}, "isochoric_specific_heat_at_298_K_J_per_g_K": 0.514, "mean_on_site_force_constant_N_per_m": {"Ba": 81, "Ge": 462, "Si": 751, "O": 349}, "rms_displacement_along_one_axis_at_298_K_Å": {"Ba": 0.1, "Ge": 0.061, "Si": 0.061, "O": 0.088}, "rms_displacement_along_one_axis_at_0_K_Å": {"Ba": 0.04, "Ge": 0.033, "Si": 0.039, "O": 0.056}, "rms_displacement_by_axis_at_298_K_Å": {"Ba": {"c": 0.121, "perpendicular to c": 0.087}, "Ge": {"c": 0.056, "perpendicular to c": 0.064}, "Si": {"c": 0.064, "perpendicular to c": 0.06}, "O": {"c": 0.096, "perpendicular to c": 0.084}}}, "structure": {"cell": {"a": 6.599, "c": 9.572}, "sites": [["Ba", "2a", 0, 0, 0], ["Ge", "2c", "1/3", "2/3", 0], ["Si", "6k", 0.4529, 0.039, 0.25], ["O", "6k", 0.4075, 0.2635, 0.25], ["O", "12l", 0.1013, 0.4281, 0.1097]], "relaxed_in": "r²SCAN", "starting_structure": "a calculated one from the Materials Cloud three-dimensional crystals database, as copied in the data set Massive Atomic Diversity"}, "ground_state": {"method": "r²SCAN", "program": "dft", "energy_above_hull_meV_per_atom": 0, "magnetic_order": "none"}, "notes_on_the_results": {"notes": ["The optical frequencies at Γ are without the shift of the longitudinal modes, which takes none above the highest.", "The zone's boundary is listed only where a wave doubles the cell. The softest mode there has 75% of its kinetic energy on Ba and 22% on O, and moves the atoms mostly along c. Ba moves furthest."]}, "run_times": {"this_property": ["r²SCAN single point (28 atoms, 48 k-points): 27 s on 4 vCPUs (AMD EPYC).", "r²SCAN single point, 71 runs: from 10 s (28 atoms, 48 k-points) to 36 s (56 atoms, 24 k-points) on 16 vCPUs (AMD EPYC), summing to 27 min.", "r²SCAN DFPT permittivity and Born charges with their ground state (28 atoms, 48 k-points, further k-points of its own for the field's response): 97 s on 4 vCPUs (Intel Xeon Platinum 8488C).", "phonopy, phonon spectrum and thermal properties from given force constants (28 atoms): 10 s on 4 vCPUs (Intel Xeon).", "phonopy, phonon density of states from given force constants (28 atoms): 2 s on 4 vCPUs (Intel Xeon).", "phonopy, phonon dispersion from given force constants (28 atoms): 2 s on 4 vCPUs (Intel Xeon).", "Together these used 7.2 vCPU-hours."]}}